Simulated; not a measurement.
{"formula": "Ta3SeI7", "space_group": "P6_3mc", "property": "effective masses", "method": {"name": "r²SCAN+rVV10 without spin–orbit coupling or phonons, as the bare bands' conductivity masses, averaged over each edge's carriers at 300 K", "program": "The DFT code and BoltzTraP2 26.3.1", "known_error": "We have no test on bands as narrow as its holes', whose masses depend strongly on the functional, and whose real carriers often hop as small polarons, while in our tests the electrons' masses of 12 semiconductors were 8% off HSE06's."}, "notes": ["A carrier's mass is the harmonic mean over directions.", "The distance to the next band is the least at one k-point, among the states within 0.1 eV of the edge.", "Spin–orbit coupling on its heavy atoms can change the masses markedly.", "Coordinates of k are in the reciprocal axes of the conventional cell."], "caution": "Some of these results are doubtful; see the notes after them.", "structure": {"cell": {"a": 7.578, "c": 13.689}, "sites": [["Ta", "6c", 0.1292, 0.8708, 0], ["Se", "2a", 0, 0, 0.1374], ["I", "2b", "1/3", "2/3", 0.8946], ["I", "6c", 0.169, 0.831, 0.3646], ["I", "6c", 0.4975, 0.5025, 0.613]], "relaxed_in": "r²SCAN+rVV10", "starting_structure": "a calculated one from the Materials Project"}, "values": {"electron_mass_mₑ": 1.2, "electron_masses_by_direction_mₑ": {"in the ab plane": 2.1, "along c": 0.69}, "electron_density_of_states_mass_mₑ": 1.2, "effective_density_of_conduction_states_at_300_K_per_cm3": 3.3e+19, "conduction_bottom_at": "Γ", "distance_to_the_next_conduction_band_eV": 0.24, "hole_mass_mₑ": 11, "hole_masses_by_direction_mₑ": {"in the ab plane": 12, "along c": 9.6}, "hole_density_of_states_mass_mₑ": 14, "effective_density_of_valence_states_at_300_K_per_cm3": 1.4e+21, "valence_top_at": "near k = (0.33, 0, 0)", "distance_to_the_next_valence_band_eV": 0.0}, "ground_state": {"method": "r²SCAN+rVV10", "program": "dft", "energy_above_hull_meV_per_atom": 0, "magnetic_order": "none"}, "notes_on_the_results": {"notes": ["With spin–orbit coupling the valence top is at Γ, so the holes' masses may differ from these.", "The remaining notes are on the crystal's structure and ground state.", "At its size, the gap in r²SCAN+rVV10 is typically 20 to 40% too narrow, by our tests, and can be under half the real one."]}, "run_times": {"this_property": ["r²SCAN+rVV10 single point with band energies, 6 runs (22 atoms, 48 k-points): from 14 s (bands at 14 k-points) to 3.8 min (bands at 320 k-points) on 16 vCPUs (AMD EPYC), summing to 10 min.", "r²SCAN+rVV10 single point with band energies (22 atoms, 48 k-points, bands at 1 k-point): 35 s on 4 vCPUs (AMD EPYC).", "BoltzTraP2, band interpolation and Boltzmann transport (22 atoms, 7 bands, 182 irreducible k-points): 5 s on 4 vCPUs (AMD EPYC).", "Together these used 2.8 vCPU-hours."]}}